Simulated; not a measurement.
{"formula": "Mo2Pd6Ag", "space_group": "P-6m2", "property": "orbital make-up of the electronic states", "method": {"name": "r²SCAN, with Löwdin's projections of the states", "program": "our DFT code", "known_error": "In our tests on 61 crystals, our DFT code and VASP agreed within 0.05 eV on a centre and 1 point on a share nine times in ten, but another choice of orbitals often changes a share by 10 to 60% of itself, and typically moves a centre by 0.1 eV, or by 0.3 for an early metal's d and 0.7 for a metal's p."}, "notes": ["Our DFT code projects the states on free atoms' orbitals, made orthogonal by Löwdin's method, and our own script averages over energy, so counts and shares are approximate.", "A shell's centre is the mean energy of the middle 80% of its filled states, over all its element's atoms, and its marks are the means around their 10% and 90% points. Its count includes its share of the bonds, so a formally empty shell has one too.", "Energies are from the Fermi level, and states are counted down to −12 eV, or −17 for Mo 4d. A shell may have gaps between its marks, so its centre is a mean and needn't be a level. Weight in a distant band can pull a mark far out, and the centre too.", "Densities of states are of both spins, and are converged to about 5%, except beside narrow peaks and in dips. Those at the Fermi level are averaged over about 0.1 eV, so beside a steep edge they take in its tail.", "The rest of the states lies in shells that aren't named, such as most elements' outer s, or in no orbital, as between the atoms. Most metals' empty p shells aren't projected on, so their neighbours' counts and shares take in part of that weight."], "values": {"filled_shells": {"Mo 4d": {"electrons_per_atom": 5.1, "centre_eV": -2.89, "lower_mark_eV": -5.3, "upper_mark_eV": -0.6}, "Pd 4d": {"electrons_per_atom": 9.3, "centre_eV": -2.98, "lower_mark_eV": -5.0, "upper_mark_eV": -0.9}, "Ag 4d": {"electrons_per_atom": 9.9, "centre_eV": -4.49, "lower_mark_eV": -5.8, "upper_mark_eV": -2.5}}, "states_at_the_fermi_level_per_eV_per_atom": 0.76, "mean_states_per_eV_per_atom_in_ranges_from_the_fermi_level": {"−1.5 to 0 eV": 1.11, "−0.3 to 0 eV": 0.65, "0 to 0.3 eV": 0.81, "0 to 1.5 eV": 0.63}, "shares_at_the_fermi_level_percent": {"Pd 4d": 54, "Mo 4d": 33, "Ag 4d": 1, "the rest": 13}, "states_at_the_fermi_level_per_eV_per_atom_of_its_element": {"Mo 4d": 1.13, "Pd 4d": 0.62, "Ag 4d": 0.038}}, "structure": {"cell": {"a": 2.788, "c": 20.611}, "sites": [["Mo", "2g", 0, 0, 0.3301], ["Pd", "2g", 0, 0, 0.1138], ["Pd", "2h", "1/3", "2/3", 0.2258], ["Pd", "2h", "1/3", "2/3", 0.4357], ["Ag", "1c", "1/3", "2/3", 0]], "relaxed_in": "r²SCAN", "starting_structure": "a calculated one from the Alexandria database"}, "ground_state": {"method": "r²SCAN", "program": "our DFT code", "energy_above_hull_meV_per_atom": 71, "magnetic_order": "none"}, "notes_on_the_results": {"notes": ["Within 1.5 eV of the Fermi level the density of states, per eV and atom and averaged over about 0.1 eV, is highest (1.68) at −0.90 eV. Within 1.5 eV of the Fermi level it is lowest (0.47) at +1.20 eV."]}, "run_times": {"this_property": ["Our DFT code, r²SCAN single point with density of states (9 atoms, 675 k-points, 2,916-point k-mesh for the density of states): 25 s on 16 vCPUs (AMD EPYC)."]}}